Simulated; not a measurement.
{"formula": "Ni7Pd5", "space_group": "C2/m", "property": "barrier to an atom's migration", "of": {"atom": "Ni", "mechanism": "vacancy", "path": "the easiest"}, "method": {"name": "r²SCAN in a supercell, on paths from nudged elastic bands in the learned potential PET-OMat", "program": "The DFT code, with UPET 0.3.1 and ASE 3.30 for the paths", "known_error": "For vacancies in eight pure metals in our tests, plain r²SCAN missed measured barriers by 0.12 eV on average."}, "notes": ["The barrier is the least energy, above the lowest form of one isolated vacancy, at which the hops that were found join into an endless path. The energy to make the vacancy, its binding to other defects, and zero-point motion are left out.", "The supercell has 60 atoms and repeats every 9.4 Å, with the crystal's lattice held. The vacancy is neutral, since the crystal is a metal.", "The potential's own figures and the size corrections come from structures that the learned potential PET-OMat relaxed and DFT didn't. The potential was trained on PBE.", "Each energy has its own size correction, for the strain between the defect and its periodic copies, which the potential finds in a cell of 300 atoms.", "For such a defect a potential can be much farther from DFT than for a simple ion in a salt. PET-OMat takes no spins as input, and learned mostly from parallel ones.", "An element's sites are numbered in the order in which the structure lists them.", "The search follows a limited number of forms and hops, and can miss a lower path.", "Fixed settings of the search for hops, unless a run says otherwise: BFGS relaxes the defect's forms to 0.015 eV/Å or for 150 steps, whichever comes first. Each hop is first relaxed halfway along, in up to 5 of the roomiest ways past the atoms in between. Only hops that may bear on a barrier, and a few more, get a band, by one of those ways. Another way gets one only if its middle lies below that band's top, so a lower way can be missed. A band starts with 5 to 9 images between its ends, and has springs of 1 eV/Å² and the improved tangent. FIRE moves it to 0.3 eV/Å or for 25 steps, and then, with its top image climbing and looser limits for the others, to 0.04 eV/Å or for 80 steps. A band that passes a resting place is split there. A top image that hasn't settled is then moved on its own, by BFGS. A hop is given up if its ends relax to other places, if over 0.12 eV/Å is left on its top image, or if an atom jumps over 2.2 Å between images. In a larger cell BFGS relaxes each form and saddle to 0.01 eV/Å or for 110 steps, with a saddle kept from moving along its unstable mode, or along its band if none is found. It counts as lost there if its fastest atom's distance to one of its 4 nearest neighbours changes by over 0.3 Å. Any band still running 120 minutes into the search is stopped, and so is any relaxation at 180 minutes.", "Fixed settings of the denser bands in PET-OMat: up to 12 hops that still have no saddle, and may decide the easiest path or the barrier that was asked for, get such bands from two starts, and keep the lower. Those have 7 to 35 images between their ends, whatever number the run has set, and springs of 5 eV/Å². FIRE moves them whole for up to 250 steps, and only then do their top images climb, by BFGS. They are given up 220 minutes into the search, and in this potential the search's other two limits on time are 180 minutes longer than usual.", "Fixed settings of DFT's correction of a hop: it takes up to 10 quasi-Newton steps, which start from the potential's force constants and move no atom over 0.2 Å. They end once the next is predicted to change the energy by under 0.02 eV, or 0.06 after the last that is allowed, and that change is added. A saddle whose first forces reach 0.15 eV/Å (rms) is also tested by a step off it, if any step is left.", "The remaining notes are on the crystal's structure and ground state.", "r²SCAN can give a metal moments that are too large, or that the real one lacks, and can choose the wrong order."], "structure": {"cell": {"a": 13.344, "b": 2.651, "c": 9.717, "beta": 117.99}, "sites": [["Ni", "2a", 0, 0, 0], ["Ni", "4i", 0.1296, 0, 0.7455], ["Ni", "4i", 0.1661, 0, 0.495], ["Ni", "4i", 0.4705, 0, 0.7446], ["Pd", "2d", 0, 0.5, 0.5], ["Pd", "4i", 0.1994, 0, 0.258], ["Pd", "4i", 0.3404, 0, 0.0082]], "relaxed_in": "r²SCAN", "starting_structure": "a calculated one from the Alexandria database"}, "values": {"barrier_eV": 0.81, "path_crosses_the_crystal": "along b", "hops_calculated_in_DFT": [{"between": "Ni2 and Ni4", "length_Å": 2.5, "direction": "in the ab plane", "saddle_above_the_lowest_form_eV": 0.81}, {"between": "Ni4 and Ni4", "length_Å": 2.65, "direction": "along b", "saddle_above_the_lowest_form_eV": 0.83}, {"between": "Ni1 and Ni4", "length_Å": 2.67, "saddle_above_the_lowest_form_eV": 0.88}, {"between": "Ni3 and Ni4", "length_Å": 2.55, "saddle_above_the_lowest_form_eV": 0.99}], "energy_above_the_lowest_form_eV": {"Ni1": 0.0, "Ni2": 0.04, "Ni3": 0.1}, "neighbours_of_the_moving_atom": {"at_the_limiting_saddle": "3 Ni at 2.27 to 2.66 Å and 4 Pd at 2.41 to 2.62 Å", "nearest_other_atom_there": "Ni at 2.83 Å", "nearest_Ni_there_had_they_not_moved": "1.96 to 2.73 Å", "nearest_Ni_when_it_is_on_its_lattice_site": "8 at 2.50 to 2.67 Å"}, "size_correction_in_the_barrier_eV": 0.03, "by_the_learned_potential_alone": {"barrier_eV": 0.86, "energies_along_the_limiting_hop_without_size_correction_eV": [0.04, 0.25, 0.61, 0.83, 0.7, 0.39, 0.23], "limiting_hop_bows_by_Å": 0.3}}, "ground_state": {"method": "r²SCAN", "program": "dft", "energy_above_hull_meV_per_atom": 68, "magnetic_order": "ferromagnetic"}, "notes_on_the_results": {"notes": ["As the potential relaxes it, without DFT, the vacancy is lowest at Ni1. It is 0.03 eV higher at Ni2, 0.12 eV higher at Ni3 and 0.23 eV higher at Ni4.", "For the lowest vacancy and 1 of the other forms, DFT's energy is that of a structure which the potential relaxed and DFT didn't, since DFT's forces on it were already small. Only hops between Ni's own sites were tried, though in an alloy a path through another element's may be lower.", "The supercell's net moment is 36.6 μB with the vacancy at rest, and 36.7 at the saddle, where the moving Ni has 1.1. Each was started from one pattern of spins, and other states of the spins or orbitals, which weren't searched, could shift the barrier.", "On the potential's vacancy and saddle, r²SCAN found forces of 0.07 eV/Å (rms). Relaxing the saddle in r²SCAN moved atoms by up to 0.07 Å. That took 1 step for the saddle.", "Of 13 candidate hops, the potential has a finished band for 9. With no correction for the cell's size, it has the limiting hop's top at 0.83 eV. The lowest hops that this calculation left to the potential are one from Ni3 to Ni3, of 2.56 Å, with its top at 1.05 eV; one from Ni3 to Ni3, of 2.65 Å along b, at 1.15 eV; one from Ni1 to Ni1, of 2.65 Å along b, at 1.23 eV. Those with no finished band include one from Ni2 to Ni3, of 3.52 Å in the ac plane, whose roughly relaxed middle lies at 2.51 eV.", "By the potential alone, on structures that it relaxed and with its size corrections, joining hops into one network in the (2 0 −1) plane takes 0.17 eV more than its own easiest path.", "Joining hops into one network in all three directions takes 1.68 eV, by a calculation that rests partly on structures which only the potential relaxed.", "In the supercell the potential has 0.83 eV for the saddle that limits its own easiest path, and on the same structures, with no atom moved, a second potential, MACE-MPA-0, has 0.83 eV."]}, "run_times": {"this_property": ["The learned potential PET-OMat, relaxations and nudged elastic bands for a vacancy's hops, then single points of the smaller cell in MACE-MPA-0 (59 atoms, at least 9 paths, minima and saddles relaxed again with 299 atoms): 4.3 min on 16 vCPUs (Intel Xeon).", "The learned potential PET-OMat, finite-difference Hessian to precondition DFT's steps, 7 runs (59 atoms): 21 to 48 s each on 4 vCPUs, summing to 4.7 min.", "r²SCAN single point, 12 runs (59 atoms, 80 k-points, spin-polarised): 3.2 to 21 min each on 16 vCPUs, summing to 95 min.", "Together these used 27 vCPU-hours."]}}